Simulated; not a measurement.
{"formula": "HfZrCO", "space_group": "R3m", "property": "relaxed structure and formation energy", "method": {"name": "r²SCAN", "program": "dft", "known_error": "On compounds other than oxides and halides in our tests, it missed measured formation enthalpies by 0.06 eV per atom and volumes by 1.6% on average. Its competing phases and elements may have used any of our builds. Put on one zero, their energies agreed within 0.13 meV per atom in nine of ten, but about one magnetic run in fifty ended in another state."}, "notes": ["A learned potential took the relaxation's first steps, and DFT finished it. No distortion of lower symmetry was looked for, except any that an order of spins or orbitals brings, so the crystal may be unstable against one.", "The values with spin–orbit coupling rest on a further run, with no atom moved. All the others leave it out.", "The hull is built from a list of measured and predicted phases of these elements, in the same method. Most of those were relaxed by a learned potential and then loosely by DFT, which in a few left the potential's cell as it was.", "In our tests the cohesive energies of 22 transition metals missed by 0.4 eV per atom on average, and a compound carries its elements' errors in proportion.", "The states at the Fermi level are averaged over about 0.1 eV.", "Our list of phases has no other structure of this formula, so none was compared."], "values": {"formation_energy_eV_per_atom": -1.935, "energy_above_hull_meV_per_atom": 80, "cohesive_energy_eV_per_atom": 7.56, "band_gap_eV": 0.0, "states_at_fermi_level_per_eV_per_atom": 0.25, "unenhanced_sommerfeld_coefficient_mJ_per_K2_per_mol_of_atoms": 0.58, "density_g_per_cm3": 9.94, "volume_Å3_per_atom": 12.44, "magnetic_order": "none", "formation_energy_with_spin_orbit_eV_per_atom": -1.932, "band_gap_with_spin_orbit_eV": 0.0, "states_at_fermi_level_with_spin_orbit_per_eV_per_atom": 0.24, "dimensions_of_bonding": 3, "is_polar": true, "nearest_neighbours_Å": {"Hf–C": 2.22, "Zr–C": 2.28, "Hf–O": 2.36}, "neighbours": {"Hf": "3 C at 2.22 Å and 3 O at 2.36 Å [HfC₃O₃ octahedron, angles 87 to 94°]", "Zr": "3 C at 2.28 Å and 3 O at 2.42 Å [ZrC₃O₃ octahedron, angles 85 to 92°]", "C": "3 Hf at 2.22 Å and 3 Zr at 2.28 Å", "O": "3 Hf at 2.36 Å and 3 Zr at 2.42 Å"}, "shortest_distances_of_other_pairs_Å": {"Hf–Zr": 3.1, "Hf–Hf": 3.26, "Zr–Zr": 3.26}, "lowest_mixture_of_other_formulas": [{"formula": "Hf6C5O", "space_group": "C2/m", "share_of_atoms": 0.462, "formation_energy_eV_per_atom": -1.422, "structure_is_from": "Alexandria"}, {"formula": "ZrO", "space_group": "P-62m", "share_of_atoms": 0.269, "formation_energy_eV_per_atom": -2.905, "structure_is_by_analogy": true}, {"formula": "Zr6C3O2", "space_group": "C2/m", "share_of_atoms": 0.211, "formation_energy_eV_per_atom": -1.685, "structure_is_from": "Alexandria"}, {"formula": "HfO2", "space_group": "P2_1/c", "share_of_atoms": 0.058, "formation_energy_eV_per_atom": -3.802, "structure_is_from": "the Materials Project"}], "energy_above_that_mixture_meV_per_atom": 80}, "structure": {"cell": {"a": 3.26, "c": 16.213}, "sites": [["Hf", "3a", 0, 0, 0], ["Zr", "3a", 0, 0, 0.4855], ["C", "3a", 0, 0, 0.7398], ["O", "3a", 0, 0, 0.2456]], "relaxed_in": "r²SCAN", "before_relaxation": {"source": "a calculated one, made by putting other elements into a structure from the Materials Project or the Crystallography Open Database and relaxing it with the learned potential PET-OMat", "space_group": "R3m", "cell": {"a": 3.26, "c": 16.38}, "sites": [["Hf", "3a", 0, 0, 0], ["Zr", "3a", 0, 0, 0.4847], ["C", "3a", 0, 0, 0.7392], ["O", "3a", 0, 0, 0.2464]]}}, "notes_on_the_results": {"notes": ["Through its 3 C and 3 O, Hf shares edges with 6 Hf and 6 Zr, and corners with 6 Zr. Through its 3 C and 3 O, Zr shares edges with 6 Hf and 6 Zr, and corners with 6 Hf.", "The formation energy is relative to hcp Hf, ω-Zr (lower in r²SCAN than its usual form), graphite and O₂ molecules.", "No lower state came from starting with parallel spins.", "Its electrons could fill whole bands, but these overlap the next by at least 1.29 eV."]}, "run_times": {"relaxation_and_ground_state": ["The learned potential PET-MAD, first guess at the structure, which DFT may not use (4 atoms): 15 s on 4 vCPUs (AMD EPYC).", "r²SCAN single point, 4 runs (4 atoms): from 7 s (784 k-points, light settings) to 9 s (784 k-points, spin-polarised, light settings) on 4 vCPUs (AMD EPYC), summing to 34 s.", "r²SCAN relaxation (4 atoms, 864 k-points, 5 steps): 15 s on 4 vCPUs (AMD EPYC).", "r²SCAN relaxation (4 atoms, 4,000 k-points, 5 steps): 13 s on 16 vCPUs (AMD EPYC).", "r²SCAN single point with band energies (4 atoms, 864 k-points, bands at 396 k-points): 13 s on 4 vCPUs (AMD EPYC).", "r²SCAN single point with density of states (4 atoms, 2,916 k-points): 18 s on 4 vCPUs (AMD EPYC).", "r²SCAN+SOC single point with density of states (4 atoms, 2,916 k-points): 19 s on 16 vCPUs (AMD EPYC).", "Together these used 15 vCPU-minutes."]}}